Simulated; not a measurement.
{"formula": "ZrW2O8", "space_group": "P2_13", "property": "the elastic constants, and the bulk, shear and Young's moduli, in a hybrid", "method": {"name": "small strains in a hybrid, starting from the crystal as relaxed in B3LYP", "program": "dft", "run_in": "B3LYP", "as_run": ["The DFT code strained the relaxed crystal in B3LYP. Its stresses are corrected for a coarse k-mesh by runs of r²SCAN."], "in_general": "The crystal is strained slightly along each independent direction, in the hybrid that relaxed it and its own magnetic order. Each cell's atoms are relaxed on a coarse k-mesh, and r²SCAN's change of stress on a fine one corrects for that, except in a magnetic or correlated insulator, or where a strain nearly closes r²SCAN's gap. The moduli are Hill's means at 0 K. The DFT code relaxes the crystal and each strained cell's atoms, and gives the stresses. Our own scripts combine them and fit the constants."}, "notes": ["The DFT code strained the relaxed crystal in B3LYP. Its stresses are corrected for a coarse k-mesh by runs of r²SCAN."], "structure": {"cell": {"a": 9.267}, "sites": [["Zr", "4a", 0.2512, 0.2512, 0.2512], ["W", "4a", 0.5918, 0.5918, 0.5918], ["W", "4a", 0.8515, 0.8515, 0.8515], ["O", "4a", 0.4852, 0.4852, 0.4852], ["O", "4a", 0.7433, 0.7433, 0.7433], ["O", "12b", 0.0371, 0.8076, 0.8184], ["O", "12b", 0.0441, 0.3039, 0.1876]], "relaxed_in": "B3LYP", "starting_structure": "a measured one from the Crystallography Open Database"}, "values": {"bulk_modulus_in_GPa": 95, "shear_modulus_in_GPa": 34, "Young's_modulus_in_GPa": 91}, "notes_on_the_results": {"notes": ["Elastic constants in GPa (atoms relaxed under strains of about 1%): C₁₁ = 150, C₁₂ = 67.9, C₄₄ = 29.8.", "A polycrystal, by Hill's mean: bulk modulus 95.4 GPa, shear modulus 33.9 GPa, Young's modulus 91.0 GPa, Poisson's ratio 0.34.", "Held at B3LYP's lattice and not its own, and with its atoms relaxed, r²SCAN gives a bulk modulus of 91.6 GPa and a shear modulus of 33.2 GPa."]}, "run_times": {"this_calculation": ["r²SCAN relaxation in a fixed cell for the elastic constants, 3 runs (44 atoms, 32 k-points): from 20 s (5 steps) to 3.2 min (7 steps) on 16 vCPUs, summing to 4.7 min.", "B3LYP relaxation in a fixed cell for the elastic constants (44 atoms, 4 k-points, 4 steps): 23 s on 32 vCPUs (AMD EPYC).", "B3LYP relaxation in a fixed cell for the elastic constants (44 atoms, 4 k-points, 4 steps): 40 s on 16 vCPUs (Intel Xeon).", "r²SCAN single point for the elastic constants, 2 runs (44 atoms, 4 k-points): 30 s each on 4 vCPUs (Intel Xeon).", "r²SCAN single point for the elastic constants, 2 runs (44 atoms, 32 k-points): 34 to 38 s each on 16 vCPUs (Intel Xeon).", "Together these used 2.0 vCPU-hours."]}}